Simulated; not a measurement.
{"material": "Fm-3m Fe₃Al(110) on P4/mbm Hf₃Si₂(110)", "family": "joints between two conductors", "design": {"substrate": "Hf3Si2", "film": "Fe3Al", "fit": 1}, "method": "One abrupt interface between two stoichiometric slabs in vacuum, at 0 K, with the film strained to the substrate. Indices are on the axes of each space group's standard setting. Each crystal was relaxed beforehand in r²SCAN+rVV10 in VASP. The learned potential PET-MAD ranked its faces and endings, and with D3 chose the arrangement, and but for magnetic metals and some other magnets set the film's thinning and inner displacements and each slab's far face, which DFT holds as they are. r²SCAN+rVV10 in our DFT code (PAW, 480 eV, dipole correction) relaxed up to 6 Å on each side of the interface, and the same atoms of each slab alone, for up to three pairs of endings. The values are those of the pair with the highest work of separation less the cost of its two cuts, which is the potential's less what the bare slabs gain in DFT.", "check_against_measurements": {"summary": "The works were compared with published values for 30 pairs. The 6 pairs of solid elements, whose values rest on estimated surface energies, were 0.27 J/m² off (root mean square), but the 24 of a metal on a carbide, nitride or boride, mostly measured as liquid drops and then raised by 28% (the median by which the solid metals' calculated surface energies exceed their liquids' measured surface tensions), were 1.3 J/m² too high on average, and their differences hardly beat predicting none (1.15 against 1.26 J/m²). The work functions of 41 faces, nearly all of elements, were 0.31 eV off, and 0.11 eV too low on average. Works between other compounds, and the distance, are unchecked. About a fifth of the library was added after this comparison: most of its magnets, ordered alloys and semimetals, every crystal of over 24 atoms, and those with Pr, Nd or a noble gas.", "properties": {"work of separation": {"bar": "missed, with an error in a change of 1.18 J/m², against a bar of 0.45 and 1.44 for predicting no change", "least_change_taken_as_resolved": "1.45 J/m²"}, "contact potential": {"bar": "missed, with an error in a change of 0.41 eV, against a bar of 0.30 and 0.82 for predicting no change", "least_change_taken_as_resolved": "0.45 eV"}}}, "warnings": ["r²SCAN often makes a magnetic metal's moments too large, as it may Fe₃Al's.", "Nothing tests how far the two crystals would react in time, or whether this interface could be grown. Other faces, endings or oxygen contents can give very different values."], "substrate": {"formula": "Hf3Si2", "space_group": "P4/mbm", "lattice_lengths_A": [6.986, 6.986, 3.644], "face": "(110)", "cells_in_the_ending": 1, "outer_planes_before_relaxing": "Si, Hf at 0.5 Å, Hf₂ at 1.2 Å, Hf at 2.0 Å", "on_the_relaxed_bare_face": "each element's outermost atom lies at a depth of 0.0 Å for Si and 0.5 Å for Hf", "bare_work_function_eV": 4.43}, "film": {"formula": "Fe3Al", "space_group": "Fm-3m", "lattice_lengths_A": [5.755, 5.755, 5.755], "face": "(110)", "cells_in_the_ending": 1, "outer_planes_before_relaxing": "Fe₃Al, Fe₃Al at 2.0 Å", "on_the_relaxed_bare_face": "each element's outermost atom lies at a depth of 0.0 Å for Al and 0.0 Å for Fe", "note": "The lattice lengths are the unstrained crystal's, and the bare levels the strained film's.", "bare_work_function_eV": 4.81}, "fit": "3 cells of Fe₃Al(110) on 2 of Hf₃Si₂(110), with [1-1-2] along [001], in 72.0 Å² and 132 atoms; the film is strained by +3.4% and −0.9% in the plane and −1.4% along its normal", "values": {"work_of_separation_J_per_m2": 4.06, "shortest_distance_across_A": 2.18, "contact_potential_eV": 0.38}, "standard_errors": {"work_of_separation_J_per_m2": 0.05, "contact_potential_eV": 0.14, "shortest_distance_across_A": 0.12}, "definitions": {"work_of_separation_J_per_m2": "The energy to part the interface into two relaxed slabs, with the film still strained.", "shortest_distance_across_A": "The shortest distance between an atom of the substrate and one of the film.", "contact_potential_eV": "The film's work function less the substrate's, on the bare faces that join.", "standard_errors": "Rough allowances for tied endings, a field in a slab, charge in r²SCAN's bands or a semimetal's gap on the k-mesh. They aren't statistical, and leave out the method's own error."}, "search": ["the learned potential PET-MAD, with D3's dispersion, relaxed 30 placings of 3 pairs of endings, and has a work of separation of 4.34 J/m² for this one", "Hf₃Si₂ ends, before relaxing and in one cell of its face, in Si, Hf at 0.5 Å, Hf₂ at 1.2 Å, Hf at 2.0 Å", "Fe₃Al ends, before relaxing and in one cell of its face, in Fe₃Al, Fe₃Al at 2.0 Å", "the potential has no spin, and was given Cr in place of Fe", "in the search, magnetic Fe₃Al kept its bulk's structure throughout"], "other_endings": ["in the same DFT with Hf₃Si₂ ending in Hf, Hf₂ at 0.8 Å, Hf at 1.5 Å, Si at 2.0 Å, which ranks 0.06 J/m² behind: contact potential +0.66 eV and work of separation 3.96 J/m², with a bare work function of 4.15 eV for Hf₃Si₂ and Fe–Hf nearest across (its joined cell's furthest atom, of Fe, moved 0.67 Å)", "in the same DFT with Hf₃Si₂ ending in Si, Hf₂Si₂ at 1.2 Å, Si at 2.4 Å, Hf at 2.9 Å, which ranks 0.82 J/m² behind: contact potential +0.19 eV and work of separation 3.20 J/m², with a bare work function of 4.61 eV for Hf₃Si₂ and Fe–Si nearest across (its joined cell's furthest atom, of Fe, moved 0.67 Å; less sure, for an unsettled relaxation)", "another pair of endings ties with the first, in this ranking or in the potential's alone, so its values could have come first"], "bonding": "shortest distance across 2.18 Å (Fe–Si, the film's atom first); contacts within 1.17 times their covalent radii and 0.7 Å of both atoms' shortest: Fe–Si 9.7 per nm² at 2.18–2.66 Å, Al–Si 1.4 per nm² at 2.35 Å, Fe–Hf 16.7 per nm² at 2.56–3.37 Å, Al–Hf 5.6 per nm² at 2.72–3.30 Å", "magnetism": ["bulk Fe₃Al is ferromagnetic, with 2.6 µB on Fe and 7.3 µB for each formula unit, which came lowest from 10 collinear starts in VASP's r²SCAN before it was relaxed, by 131 meV for each magnetic atom; longer and non-collinear orders weren't tried, and the real crystal's may differ", "in our DFT code's spheres, which differ from VASP's, its magnetic atoms nearest the interface have 2.2 to 2.8 µB on Fe, against 2.8 to 2.9 µB on Fe at the bare face; inside the slab they have 2.6 to 2.7 µB on Fe", "with spins started as in the bulk, the joined cell has 133.4 µB, and its parts 138.1"], "moments_of_the_structures_atoms_bohr_magnetons": [0.0, -0.0, 0.0, 0.0, 0.0, -0.0, 0.0, 0.0, 0.0, 0.0, 0.0, -0.0, 0.0, 0.0, -0.0, 0.0, -0.0, 0.0, 0.0, 0.0, -0.0, 0.01, 0.0, 0.0, 0.0, -0.0, -0.15, -0.1, -0.13, -0.03, 0.0, 0.0, 0.0, 0.0, 0.0, -0.0, 0.0, 0.0, 0.0, 0.0, 0.0, 0.0, 0.0, 0.0, -0.0, 0.0, -0.01, -0.01, -0.0, 0.0, -0.0, 0.0, -0.0, -0.0, 0.01, -0.01, -0.02, -0.01, -0.11, -0.04, 2.9, 2.88, 2.88, -0.13, 2.64, 2.58, 2.58, -0.11, 2.66, 2.6, 2.6, -0.11, 2.67, 2.66, 2.57, -0.11, 2.57, 2.46, 2.64, -0.1, 2.66, 2.21, 2.79, -0.07, 2.89, 2.88, 2.87, -0.13, 2.64, 2.59, 2.59, -0.11, 2.65, 2.61, 2.61, -0.11, 2.64, 2.59, 2.61, -0.11, 2.73, 2.67, 2.61, -0.1, 2.54, 2.46, 2.49, -0.06, 2.89, 2.88, 2.88, -0.13, 2.65, 2.59, 2.58, -0.11, 2.65, 2.61, 2.57, -0.1, 2.59, 2.64, 2.59, -0.11, 2.68, 2.51, 2.57, -0.11, 2.47, 2.32, 2.54, -0.08], "structure": {"cell_A": [[7.289, 0.0, 0.0], [0.0, 9.88, 0.0], [0.0, 0.0, 38.4]], "symbols": "Hf Hf Si Si Si Hf Hf Hf Hf Si Hf Hf Si Si Si Hf Hf Hf Hf Si Hf Hf Si Si Si Hf Hf Hf Hf Si Hf Hf Si Si Si Hf Hf Hf Hf Si Hf Hf Si Si Si Hf Hf Hf Hf Si Hf Hf Si Si Si Hf Hf Hf Hf Si Fe Fe Fe Al Fe Fe Fe Al Fe Fe Fe Al Fe Fe Fe Al Fe Fe Fe Al Fe Fe Fe Al Fe Fe Fe Al Fe Fe Fe Al Fe Fe Fe Al Fe Fe Fe Al Fe Fe Fe Al Fe Fe Fe Al Fe Fe Fe Al Fe Fe Fe Al Fe Fe Fe Al Fe Fe Fe Al Fe Fe Fe Al Fe Fe Fe Al", "substrate_atoms": 60, "positions_from_the_learned_potential_A": [[1.82, 4.25, 6.76], [1.82, 0.69, 6.76], [7.29, 6.19, 6.61], [7.29, 8.63, 6.6], [7.29, 2.47, 7.73], [1.82, 7.41, 8.27], [7.29, 0.01, 9.09], [7.29, 4.93, 9.09], [1.82, 2.47, 9.82], [0.0, 7.41, 10.32], [1.82, 9.12, 11.54], [1.82, 5.7, 11.54], [0.0, 1.25, 11.54], [0.0, 3.69, 11.54], [0.0, 7.41, 12.76], [1.82, 2.47, 13.25], [0.0, 4.94, 14.01], [0.0, 0.0, 14.01], [1.82, 7.41, 14.74], [0.01, 2.46, 15.25], [1.81, 4.21, 16.48], [1.83, 0.73, 16.49], [7.22, 6.17, 16.47], [7.21, 8.65, 16.48], [0.02, 2.42, 17.67], [1.82, 7.42, 17.81], [0.05, 9.83, 19.19], [0.08, 4.78, 19.11], [1.96, 2.47, 19.49], [0.49, 7.19, 19.95], [5.46, 4.25, 6.76], [5.46, 0.69, 6.76], [3.64, 6.19, 6.61], [3.64, 8.63, 6.6], [3.64, 2.47, 7.73], [5.47, 7.41, 8.27], [3.64, 0.01, 9.09], [3.64, 4.93, 9.09], [5.47, 2.47, 9.82], [3.65, 7.41, 10.32], [5.47, 9.12, 11.54], [5.47, 5.7, 11.54], [3.64, 1.25, 11.54], [3.64, 3.69, 11.54], [3.64, 7.41, 12.76], [5.47, 2.47, 13.25], [3.64, 4.94, 14.01], [3.64, 0.0, 14.01], [5.47, 7.41, 14.75], [3.64, 2.48, 15.22], [5.48, 4.17, 16.49], [5.47, 0.78, 16.48], [3.72, 6.17, 16.47], [3.72, 8.66, 16.47], [3.65, 2.51, 17.57], [5.45, 7.4, 18.34], [3.65, 0.08, 19.05], [3.51, 5.06, 19.08], [5.39, 2.49, 19.48], [3.0, 7.6, 20.01], [5.19, 5.97, 31.8], [5.19, 3.5, 31.8], [2.76, 5.15, 31.8], [2.76, 7.62, 31.8], [1.55, 5.97, 29.79], [3.97, 6.8, 29.79], [6.4, 5.15, 29.79], [3.97, 4.33, 29.79], [5.19, 5.97, 27.78], [5.19, 3.5, 27.78], [2.76, 5.15, 27.78], [2.76, 7.62, 27.78], [1.55, 5.97, 25.78], [3.97, 6.8, 25.78], [6.4, 5.15, 25.78], [3.97, 4.33, 25.78], [5.19, 5.97, 23.77], [5.19, 3.5, 23.77], [2.76, 5.15, 23.77], [2.76, 7.62, 23.77], [1.55, 5.97, 21.76], [3.97, 6.8, 21.76], [6.4, 5.15, 21.76], [3.97, 4.33, 21.76], [0.33, 9.27, 31.8], [0.33, 6.8, 31.8], [5.19, 8.44, 31.8], [5.19, 1.03, 31.8], [3.97, 9.27, 29.79], [6.4, 0.21, 29.79], [1.55, 8.44, 29.79], [6.4, 7.62, 29.79], [0.33, 9.27, 27.78], [0.33, 6.8, 27.78], [5.19, 8.44, 27.78], [5.19, 1.03, 27.78], [3.97, 9.27, 25.78], [6.4, 0.21, 25.78], [1.55, 8.44, 25.78], [6.4, 7.62, 25.78], [0.33, 9.27, 23.77], [0.33, 6.8, 23.77], [5.19, 8.44, 23.77], [5.19, 1.03, 23.77], [3.97, 9.27, 21.76], [6.4, 0.21, 21.76], [1.55, 8.44, 21.76], [6.4, 7.62, 21.76], [2.76, 2.68, 31.8], [2.76, 0.21, 31.8], [0.33, 1.86, 31.8], [0.33, 4.33, 31.8], [6.4, 2.68, 29.79], [1.55, 3.5, 29.79], [3.97, 1.86, 29.79], [1.55, 1.03, 29.79], [2.76, 2.68, 27.78], [2.76, 0.21, 27.78], [0.33, 1.86, 27.78], [0.33, 4.33, 27.78], [6.4, 2.68, 25.78], [1.55, 3.5, 25.78], [3.97, 1.86, 25.78], [1.55, 1.03, 25.78], [2.76, 2.68, 23.77], [2.76, 0.21, 23.77], [0.33, 1.86, 23.77], [0.33, 4.33, 23.77], [6.4, 2.68, 21.76], [1.55, 3.5, 21.76], [3.97, 1.86, 21.76], [1.55, 1.03, 21.76]], "relaxed_positions_A": [[1.82, 4.25, 6.76], [1.82, 0.69, 6.76], [7.29, 6.19, 6.61], [7.29, 8.63, 6.6], [7.29, 2.47, 7.73], [1.82, 7.41, 8.27], [7.29, 0.01, 9.09], [7.29, 4.93, 9.09], [1.82, 2.47, 9.82], [0.0, 7.41, 10.32], [1.82, 9.12, 11.54], [1.82, 5.7, 11.54], [0.0, 1.25, 11.54], [0.0, 3.69, 11.54], [0.0, 7.41, 12.76], [1.82, 2.47, 13.25], [0.0, 4.94, 14.01], [0.0, 0.0, 14.01], [1.82, 7.42, 14.78], [0.0, 2.47, 15.25], [1.81, 4.18, 16.49], [1.83, 0.74, 16.52], [7.28, 6.18, 16.5], [7.25, 8.65, 16.51], [-0.01, 2.45, 17.68], [1.83, 7.45, 18.07], [-0.11, 9.86, 19.12], [0.17, 4.84, 19.05], [1.9, 2.4, 19.49], [0.15, 7.24, 20.03], [5.46, 4.25, 6.76], [5.46, 0.69, 6.76], [3.64, 6.19, 6.61], [3.64, 8.63, 6.6], [3.64, 2.47, 7.73], [5.47, 7.41, 8.27], [3.64, 0.01, 9.09], [3.64, 4.93, 9.09], [5.47, 2.47, 9.82], [3.65, 7.41, 10.32], [5.47, 9.12, 11.54], [5.47, 5.7, 11.54], [3.64, 1.25, 11.54], [3.64, 3.69, 11.54], [3.64, 7.41, 12.76], [5.47, 2.47, 13.25], [3.64, 4.94, 14.01], [3.64, 0.0, 14.01], [5.47, 7.4, 14.78], [3.65, 2.47, 15.24], [5.48, 4.21, 16.5], [5.47, 0.77, 16.5], [3.64, 6.18, 16.5], [3.68, 8.66, 16.5], [3.68, 2.5, 17.62], [5.44, 7.36, 18.26], [3.81, 0.09, 19.08], [3.45, 5.0, 19.06], [5.43, 2.63, 19.59], [3.34, 7.61, 20.17], [4.85, 5.91, 31.76], [4.85, 3.44, 31.76], [2.42, 5.09, 31.76], [2.42, 7.56, 31.76], [1.2, 5.91, 29.76], [3.63, 6.74, 29.76], [6.06, 5.09, 29.76], [3.63, 4.27, 29.76], [4.85, 5.91, 27.75], [4.85, 3.44, 27.75], [2.42, 5.09, 27.75], [2.42, 7.56, 27.75], [1.31, 6.16, 25.68], [3.74, 6.96, 25.69], [6.24, 5.23, 25.8], [3.77, 4.48, 25.74], [5.19, 6.12, 23.87], [5.09, 3.73, 23.8], [2.65, 5.44, 23.7], [2.48, 7.94, 23.63], [1.58, 6.21, 21.58], [4.05, 6.81, 22.07], [6.23, 5.61, 21.49], [3.9, 4.37, 21.77], [-0.01, 9.21, 31.76], [-0.01, 6.74, 31.76], [4.85, 8.38, 31.76], [4.85, 0.97, 31.76], [3.63, 9.21, 29.76], [6.06, 0.15, 29.76], [1.2, 8.38, 29.76], [6.06, 7.56, 29.76], [-0.01, 9.21, 27.75], [-0.01, 6.74, 27.75], [4.85, 8.38, 27.75], [4.85, 0.97, 27.75], [3.72, 9.41, 25.73], [6.19, 0.33, 25.73], [1.29, 8.61, 25.71], [6.21, 7.73, 25.72], [0.13, 9.56, 23.64], [0.14, 7.13, 23.52], [4.99, 8.63, 23.75], [4.99, 1.27, 23.73], [3.73, 9.47, 21.84], [6.01, 0.84, 21.52], [1.45, 8.75, 21.33], [5.96, 8.3, 21.53], [2.42, 2.62, 31.76], [2.42, 0.15, 31.76], [-0.01, 1.8, 31.76], [-0.01, 4.27, 31.76], [6.06, 2.62, 29.76], [1.2, 3.44, 29.76], [3.63, 1.8, 29.76], [1.2, 0.97, 29.76], [2.42, 2.62, 27.75], [2.42, 0.15, 27.75], [-0.01, 1.8, 27.75], [-0.01, 4.27, 27.75], [6.15, 2.79, 25.79], [1.32, 3.69, 25.71], [3.72, 2.0, 25.75], [1.31, 1.19, 25.76], [2.6, 2.94, 23.71], [2.57, 0.49, 23.75], [0.12, 2.2, 23.83], [0.22, 4.7, 23.64], [6.41, 3.15, 21.9], [1.41, 3.82, 21.6], [3.7, 1.93, 21.6], [1.19, 1.28, 21.86]], "largest_force_eV_per_A": 0.073}, "run_times": ["structure search with the learned potential PET-MAD and D3 (132 atoms): 341 s on 16 vCPUs (AMD EPYC).", "r²SCAN+rVV10 relaxation of a slab in our DFT code, 11 runs (60 to 132 atoms): 89 to 7,484 s each on 16 vCPUs (Intel Xeon).", "r²SCAN+rVV10 single point of a slab in our DFT code, 3 runs (132 atoms): 793 to 1,740 s each on 60 vCPUs (Intel Xeon).", "r²SCAN+rVV10 single point of a slab in our DFT code, 4 runs (60 to 72 atoms): 211 to 284 s each on 16 vCPUs (Intel Xeon).", "r²SCAN+rVV10 relaxation of a slab in our DFT code (132 atoms): 29,716 s on 16 vCPUs (Intel Xeon)."]}